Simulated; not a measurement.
{"formula": "Cu3(SeO3)2Br2", "space_group": "C2/m", "property": "relaxed structure and formation energy", "method": {"name": "r²SCAN+rVV10", "program": "dft", "known_error": "On layered crystals in our tests, it missed measured formation enthalpies by 0.08 eV per atom and volumes by 1.9% on average. Its competing phases and elements may have used any of our builds. Put on one zero, their energies agreed within 0.13 meV per atom in nine of ten, but about one magnetic run in fifty ended in another state."}, "notes": ["A learned potential took the relaxation's first steps, and DFT finished it. No distortion of lower symmetry was looked for, except any that an order of spins or orbitals brings, so the crystal may be unstable against one.", "The hull is built from a list of measured and predicted phases of these elements, in the same method. Most of those were relaxed by a learned potential and then loosely by DFT, which in a few left the potential's cell as it was.", "In our tests the cohesive energies of 22 transition metals missed by 0.4 eV per atom on average, and a compound carries its elements' errors in proportion.", "A label such as Cu1 counts that element's sites, in the structure's order.", "The formation energy is relative to fcc Cu, trigonal Se, solid Br₂ and O₂ molecules.", "Our list of phases has no other structure of this formula, so none was compared.", "r²SCAN binds monovalent Cu in oxides too weakly against divalent Cu and the metal, by about 0.1 eV for each Cu atom in our test against measurement. So it makes Cu₂O unstable against CuO and Cu, though the real one is stable. r²SCAN binds monovalent Cu in halides too weakly against divalent Cu and the metal, by 0.3 to 0.5 eV for each Cu atom in our tests against measurement. So it makes the real CuCl, CuBr and CuI unstable, and halides with less Cu too stable.", "Its gap is called direct or indirect in the zone of the magnetic cell, which is twice as large as the crystal's primitive cell and folds its bands.", "Without a U, the gap in r²SCAN+rVV10 of a compound with moments on an open d shell can be several times too narrow.", "r²SCAN+rVV10 can choose the wrong magnetic order, or give one to a crystal that really has none."], "structure": {"cell": {"a": 9.035, "b": 6.17, "c": 7.97, "beta": 108.84}, "sites": [["Cu", "2a", 0, 0, 0], ["Cu", "4i", 0.4036, 0, 0.1456], ["Se", "4i", 0.1665, 0, 0.7522], ["Br", "4i", 0.2859, 0, 0.3713], ["O", "4i", 0.3558, 0, 0.8739], ["O", "8j", 0.0882, 0.1915, 0.8648]], "relaxed_in": "r²SCAN+rVV10", "before_relaxation": {"source": "a calculated one, made by putting other elements into a structure from the Materials Project or the Crystallography Open Database and relaxing it with the learned potential PET-OMat", "space_group": "C2/m", "cell": {"a": 9.388, "b": 6.25, "c": 8.732, "beta": 100.6}, "sites": [["Cu", "2a", 0, 0, 0], ["Cu", "4i", 0.3809, 0, 0.1274], ["Se", "4i", 0.1952, 0, 0.7792], ["Br", "4i", 0.2775, 0, 0.3534], ["O", "4i", 0.3637, 0, 0.8904], ["O", "8j", 0.0993, 0.1904, 0.8763]]}}, "values": {"formation_energy_eV_per_atom": -0.737, "energy_above_hull_meV_per_atom": 0, "cohesive_energy_eV_per_atom": 3.65, "band_gap_eV": 0.89, "gap_is_direct": false, "least_direct_gap_eV": 0.98, "density_g_per_cm3": 4.77, "volume_Å3_per_atom": 16.17, "magnetic_order": "antiferromagnetic", "kind_of_order_is_decided_in_this_method": true, "net_moment_μB_per_formula_unit": 0.0, "dimensions_of_bonding": 2, "is_polar": false, "nearest_neighbours_Å": {"Se–O": 1.67, "Cu–O": 1.91, "Cu–Br": 2.37}, "neighbours": {"Cu1": "4 O at 1.94 Å and 2 Br at 3.24 Å", "Cu2": "4 O (2 at 1.91, 1 at 2.07 and 1 at 2.23 Å) and 1 Br at 2.37 Å", "Se": "3 O (1 at 1.67 and 2 at 1.76 Å) [SeO₃ trigonal pyramid]", "Br": "2 Cu at 2.37 and 3.24 Å (74° apart)", "O1": "1 Se at 1.67 Å and 2 Cu at 2.07 and 2.23 Å", "O2": "1 Se at 1.76 Å and 2 Cu at 1.91 and 1.94 Å"}, "shortest_distances_of_other_pairs_Å": {"Cu–Se": 2.84, "Cu–Cu": 3.32}, "lowest_mixture_of_other_formulas": [{"formula": "CuSeO3", "space_group": "Pbca", "share_of_atoms": 0.769, "formation_energy_eV_per_atom": -0.832, "structure_is_from": "the Materials Project"}, {"formula": "CuBr2", "space_group": "C2/m", "share_of_atoms": 0.231, "formation_energy_eV_per_atom": -0.422, "structure_is_from": "the Materials Project"}], "energy_above_that_mixture_meV_per_atom": 0}, "notes_on_the_results": {"notes": ["Through its 2 Br and 4 O, Cu1 shares edges with 2 Se, and corners with 6 Cu (Cu–Br/O–Cu 74 to 131°). Through its 1 Br and 4 O, Cu2 shares an edge with 1 Cu, and corners with 3 Cu (Cu–Br/O–Cu 74 to 131°) and 4 Se. Through its 3 O, Se shares an edge with 1 Cu, and corners with 4 Cu.", "The strongest bonds, judged by their lengths, form layers, and the shortest contact between those is Se–Br at 3.54 Å.", "The relaxed crystal is itself among the listed phases, one from OQMD."]}, "run_times": {"relaxation_and_ground_state": ["The learned potential PET-MAD, first guess at the structure, which DFT may not use (13 atoms): 9 s on 4 vCPUs (Intel Xeon).", "r²SCAN+rVV10 single point, 2 runs (13 atoms): 14 s (96 k-points, light settings) and 26 s (48 k-points, spin-polarised) on 4 vCPUs (Intel Xeon).", "r²SCAN+rVV10 single point, 22 runs (spin-polarised): from 6 s (13 atoms, 128 k-points, light settings) to 32 s (13 atoms, 108 k-points, light settings) on 16 vCPUs, summing to 6.3 min.", "r²SCAN+rVV10 relaxation, 9 runs (spin-polarised): from 11 s (26 atoms, 48 k-points, 2 steps) to 71 s (26 atoms, 36 k-points, 11 steps) on 16 vCPUs, summing to 4.7 min.", "r²SCAN+rVV10 single point with band energies, 2 runs (26 atoms, 96 k-points, spin-polarised): 22 s (bands at 66 k-points) and 2.5 min (bands at 125 k-points) on 16 vCPUs.", "Together these used 3.8 vCPU-hours."]}}